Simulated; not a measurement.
{"formula": "Na3Ni2FeO6", "space_group": "C2/m", "property": "magnetocrystalline anisotropy and orbital moments", "method": {"name": "r²SCAN with spin–orbit coupling, by second variation with a local stand-in for r²SCAN's exchange–correlation kernel in the spins' response", "program": "dft", "known_error": "Our tests hardly cover such a crystal, and so don't give its error."}, "notes": ["These values belong to the calculated collinear order, which may well not be the real one, and another order would have others.", "In the calculated order, spins are opposed in all of the Fe–Ni pairs at 2.89 Å and in none of the Ni–Ni pairs at 2.89 Å. The real crystal's pattern can be another.", "Orbital moments are means over a site's atoms, within atomic spheres, in second variation, and positive where parallel to the atom's spin.", "The finest k-mesh has 600 points, with 137 empty bands and a smearing of 0.05 eV.", "The anisotropy is for 0 K, and includes the dipolar energy. We haven't tested the orbital moments against measurements.", "An element's sites are numbered as they come in the structure.", "The remaining notes are on the crystal's structure and ground state.", "In our tests on oxides, the gap in r²SCAN with a U missed measured ones by 0.5 eV on average, and was about as often too wide as too narrow.", "r²SCAN+U can choose the wrong magnetic order, or give one to a crystal that really has none."], "caution": "Some of these results are doubtful; see the notes after them.", "values": {"anisotropy_constant_MJ_per_m3": 0.013, "anisotropy_energy_meV_per_magnetic_atom": 0.0034, "easy_axis": "b", "hard_axis": "[0.20 0 1]", "direction_is_clear_of_the_known_error": false, "orbital_moments_μB": {"spins along b": {"Ni": 0.053, "Fe": 0.015}, "spins along [1 0 0.15]": {"Ni": 0.032, "Fe": 0.013}}}, "structure": {"cell": {"a": 5.307, "b": 8.674, "c": 5.611, "beta": 110.15}, "sites": [["Na", "2a", 0, 0, 0], ["Na", "4g", 0, 0.3323, 0], ["Ni", "4h", 0, 0.1668, 0.5], ["Fe", "2d", 0, 0.5, 0.5], ["O", "4i", 0.2176, 0, 0.6927], ["O", "8j", 0.219, 0.3269, 0.7031]], "relaxed_in": "r²SCAN+U (U = 2.4 eV on Ni and 2.5 eV on Fe)", "starting_structure": "a calculated one from the Alexandria database"}, "ground_state": {"method": "r²SCAN+U", "program": "dft", "energy_above_hull_meV_per_atom": 11, "magnetic_order": "antiferromagnetic"}, "notes_on_the_results": {"notes": ["These values may be far off, even in sign, since it is an insulator whose Ni has 4 of one spin's d orbitals, and 3 of the other's, over 80% full.", "Spin–orbit coupling is added to the collinear state by second variation. In r²SCAN the spin moments within atomic spheres are Ni ±0.87, Fe ±3.88, O1 ±0.07, O2 ±0.25 μB. This calculation leaves out the U, so its moments and gap differ from the ground state's. The magnetic atoms are taken to be those of Ni and Fe. Without spin–orbit coupling, and on a rough k-mesh, the gap is about 0.5 eV.", "The easiest direction comes out as b. Spins along [1 0 0.15] cost 0.0034 meV per magnetic atom more, and along [0.20 0 1], the hardest, 0.0515. The barrier between the first two is K = 0.0134 MJ/m³, to within about 0.0001 from the k-points and their smearing. K is less than semilocal functionals usually miss by in an insulator, so which direction is easier isn't settled.", "In meV per magnetic atom, the energy along [1 0 0.15] less that along b is made of +0.042 from spin–orbit coupling in second variation and −0.039 from the dipolar fields of every atom's moment, an anion's too (without a sample's shape). Half the change in each element's spin–orbit energy is Na +0.000, Ni +0.014, Fe +0.034, O −0.008. That splits what two elements cause together equally between them, and would add up to the first part if second order were exact.", "The DFT code's own check of how the spins respond is poor here, so second variation may be far off a self-consistent result."]}, "run_times": {"this_property": ["r²SCAN single point with force-theorem magnetic anisotropy, 2 runs (24 atoms, 75 k-points, spin-polarised): 27 s and 87 s (600-point k-mesh for the non-self-consistent bands) on 16 vCPUs (AMD EPYC).", "pymatgen, Ewald sums of magnetic dipoles: 1 s on 4 vCPUs (AMD EPYC).", "Together these used 30 vCPU-minutes."]}}